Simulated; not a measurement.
{"formula": "Na4Ni(P2O7)F2", "space_group": "Imma", "property": "dielectric response", "method": {"name": "r²SCAN+U (U = 2.4 eV on Ni) finite displacements for the vibrations and the Born charges, by forces and Berry phases, and HSE06 perturbation theory for the electronic permittivity, at 0 K, in its magnetic order", "program": "dft", "known_error": "In our tests of this method on magnetic insulators in which HSE06 gave a value, most of them with a U, the electronic permittivity was typically 5% from the measured one (12 crystals, whose mean errors reached 10%), and the static one typically 7% (15, many measured at room temperature, whose mean errors reached 21%)."}, "notes": ["Perturbation theory here doesn't take r²SCAN with spin, so the electronic permittivity is HSE06's, on the same structure.", "The indices and the reflectance, at normal incidence, hold well below the gap and above the vibrations, and the polarisability is by Clausius and Mossotti's relation. A single permittivity is a mean over directions, and the single index and the reflectance follow from the mean electronic permittivity. The principal indices are listed lowest first, and the birefringence is their spread.", "Tensors have x along a and y in the plane of a and b, and a Born tensor is that of the atom at its site's listed position, with a row for each direction of the field. An element's sites are numbered in the structure's order.", "The listed frequencies are harmonic, at Γ and transverse, with each degenerate set given once, and a negative one is imaginary. Stability away from Γ wasn't calculated.", "The remaining notes are on the crystal's structure and ground state.", "In our tests on oxides of divalent Mn or Ni, the gap in r²SCAN with a U was mostly too narrow, by up to 1.8 eV.", "r²SCAN+U can choose the wrong magnetic order, or give one to a crystal that really has none."], "values": {"static_permittivity": null, "electronic_permittivity": 2.22, "ionic_permittivity": null, "refractive_index": 1.49, "principal_refractive_indices": [1.486, 1.489, 1.493], "birefringence": 0.007, "reflectance_below_the_gap": 0.039, "electronic_polarisability_Å3_per_formula_unit": 14.1, "static_permittivity_tensor": null, "electronic_permittivity_tensor": [[2.22, 0, 0], [0, 2.21, 0], [0, 0, 2.23]], "born_charges_e": [{"site": "Na1", "mean": 1.14, "tensor": [[1.05, 0, -0.05], [0, 1.29, 0], [-0.09, 0, 1.07]]}, {"site": "Na2", "mean": 1.07, "tensor": [[1.12, 0, 0], [0, 0.94, 0.01], [0, 0.07, 1.14]]}, {"site": "Ni", "mean": 1.94, "tensor": [[2.12, 0, -0.33], [0, 1.65, 0], [-0.21, 0, 2.06]]}, {"site": "P", "mean": 3.11, "tensor": [[3.19, 0, 0], [0, 3.13, -0.12], [0, -0.27, 3.01]]}, {"site": "O1", "mean": -1.59, "tensor": [[-0.9, 0, 0], [0, -2.61, 0], [0, 0, -1.28]]}, {"site": "O2", "mean": -1.47, "tensor": [[-1.14, 0, 0], [0, -1.6, 0.58], [0, 0.55, -1.68]]}, {"site": "O3", "mean": -1.47, "tensor": [[-1.75, -0.09, 0.57], [0, -1.2, 0.14], [0.52, 0.26, -1.45]]}, {"site": "F1", "mean": -1.12, "tensor": [[-1.08, 0, 0], [0, -1.16, 0.08], [0, 0.02, -1.12]]}, {"site": "F2", "mean": -1.04, "tensor": [[-1.58, 0, 0], [0, -0.61, 0], [0, 0, -0.93]]}], "infrared_active_frequencies_cm-1": [-85, -56, 85, 110, 122, 129, 146, 150, 156, 167, 174, 188, 199, 206, 209, 218, 229, 235, 259, 277, 292, 304, 336, 350, 357, 389, 434, 434, 464, 484, 484, 518, 553, 572, 613, 711, 855, 983, 1020, 1087, 1164, 1174], "permittivity_that_each_adds": null, "other_optical_frequencies_cm-1": [51, 72, 91, 116, 116, 117, 135, 138, 139, 142, 157, 168, 171, 179, 184, 189, 195, 200, 205, 206, 219, 230, 243, 250, 252, 276, 303, 332, 333, 335, 347, 364, 374, 434, 475, 496, 514, 535, 562, 562, 579, 624, 729, 844, 975, 1038, 1077, 1104, 1139, 1156, 1188], "highest_polar_longitudinal_frequency_cm-1": 1218}, "structure": {"cell": {"a": 7.035, "b": 14.954, "c": 7.759}, "sites": [["Na", "8g", 0.25, 0.0167, 0.25], ["Na", "8h", 0, 0.1389, 0.9513], ["Ni", "4c", 0.25, 0.25, 0.25], ["P", "8h", 0, 0.1524, 0.5311], ["O", "4e", 0, 0.25, 0.6291], ["O", "8h", 0, 0.0847, 0.6745], ["O", "16j", 0.1803, 0.1495, 0.422], ["F", "4a", 0, 0, 0], ["F", "4e", 0, 0.25, 0.1329]], "relaxed_in": "r²SCAN+U (U = 2.4 eV on Ni)", "starting_structure": "a calculated one from the Materials Project"}, "ground_state": {"method": "r²SCAN+U", "program": "dft", "energy_above_hull_meV_per_atom": 0, "magnetic_order": "antiferromagnetic"}, "notes_on_the_results": {"notes": ["The static permittivity is too unsure to count as a result. A vibration at Γ is imaginary, at 85i cm⁻¹, so in r²SCAN+U the crystal would distort, unless zero-point motion or heat holds it. The ions' response holds only at a minimum. Moving the atoms along the vibration at 85i cm⁻¹ would lower the space group to Ima2. From the electrons and the real vibrations alone, the static permittivity would be 5.13 along a, 4.89 along b and 4.00 along c, with a mean of 4.67. That leaves out a polar vibration that came out imaginary or at zero, so a real crystal's value may be far higher for a field along that vibration's dipole.", "The lowest optical vibration's kinetic energy is 49% Na and 49% F, and the highest one's 55% O and 45% P.", "By site, the lowest vibration's kinetic energy is 49% F1 and 48% Na1.", "The structure's symmetry forbids piezoelectricity.", "For comparison, the crystal was relaxed again and calculated wholly in PBEsol, with a U of 6.2 eV on Ni. Its volume there is 1.1% larger. Its gap on the k-mesh is then 4.45 eV. That gives a mean electronic permittivity of 2.38 and no firm static one, with the lowest vibration at 84i cm⁻¹. That relaxation, and any run in PBEsol with phonons or Berry phases, count in this record's times, but not in its values."]}, "run_times": {"this_property": ["r²SCAN+U finite-difference Γ-point phonons with their ground state (32 atoms, 32 k-points, spin-polarised): 18 min on 16 vCPUs (Intel Xeon).", "r²SCAN+U single point with Berry-phase polarisation, 32 runs (32 atoms, 4×4×4 k-mesh, spin-polarised): 37 s to 1.9 min each on 16 vCPUs, summing to 41 min.", "HSE06 single point (32 atoms, 9 k-points, spin-polarised): 50 s on 16 vCPUs (Intel Xeon).", "HSE06 DFPT permittivity and Born charges with their ground state (32 atoms, 9 k-points, further k-points of its own for the field's response, spin-polarised): 11 min on 32 vCPUs (AMD EPYC).", "PBEsol+U single point (32 atoms, 32 k-points, spin-polarised): 29 s on 4 vCPUs (AMD EPYC).", "PBEsol+U single point (32 atoms, 96 k-points, spin-polarised): 14 s on 16 vCPUs (AMD EPYC).", "PBEsol+U relaxation (32 atoms, 32 k-points, spin-polarised, 6 steps): 22 s on 16 vCPUs (AMD EPYC).", "PBEsol+U single point with band energies, 2 runs (32 atoms, 96 k-points, spin-polarised): 22 s (bands at 25 k-points) and 35 s (bands at 44 k-points) on 16 vCPUs (AMD EPYC).", "PBEsol+U DFPT Γ-point phonons, permittivity and Born charges with their ground state (32 atoms, 32 k-points, further k-points of its own for the field's response, spin-polarised): 5.0 min on 16 vCPUs (Intel Xeon).", "Together these used 23 vCPU-hours."]}}